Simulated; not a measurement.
{"formula": "C10H12CdO8", "space_group": "C2/c", "property": "orbital make-up of the electronic states", "method": {"name": "r²SCAN+rVV10, with Löwdin's projections of the states", "program": "our DFT code", "known_error": "In our tests on 61 crystals, our DFT code and VASP agreed within 0.05 eV on a centre and 1 point on a share nine times in ten, but another choice of orbitals often changes a share by 10 to 60% of itself, and typically moves a centre by 0.1 eV, or by 0.3 for an early metal's d and 0.7 for a metal's p."}, "notes": ["Our DFT code projects the states on free atoms' orbitals, made orthogonal by Löwdin's method, and our own script averages over energy, so counts and shares are approximate.", "A shell's centre is the mean energy of the middle 80% of its filled states, over all its element's atoms, and its marks are the means around their 10% and 90% points. Its count includes its share of the bonds, so a formally empty shell has one too.", "What a shell has below the lowest energy that is counted, as in the 2s bands of N, O and F, is left out, so its count can be short.", "In our tests against measurement (in arXiv:1505.05245 and arXiv:2007.11150), r²SCAN put the d states of Zn and Cd 1.6 to 3.2 eV too high.", "Energies are from the valence-band top, and states are counted down to −12 eV, or −17 for Cd 4d. A shell may have gaps between its marks, so its centre is a mean and needn't be a level. Weight in a distant band can pull a mark far out, and the centre too.", "The shares of the highest filled and the lowest empty state are means over any states that are degenerate with them. Those within 0.3 eV can differ, since a flatter band nearby can outweigh that state.", "The rest of the states lies in shells that aren't named, such as most elements' outer s, or in no orbital, as between the atoms. Most metals' empty p shells aren't projected on, so their neighbours' counts and shares take in part of that weight.", "The remaining notes are on the crystal's structure and ground state.", "The gap in r²SCAN+rVV10 is typically 20 to 30% too narrow, by our tests."], "values": {"filled_shells": {"Cd 4d": {"electrons_per_atom": 10.0, "centre_eV": -7.41, "lower_mark_eV": -8.2, "upper_mark_eV": -5.3}, "H 1s": {"electrons_per_atom": 0.6, "centre_eV": -6.63, "lower_mark_eV": -9.6, "upper_mark_eV": -3.1}, "C 2p": {"electrons_per_atom": 2.5, "centre_eV": -5.7, "lower_mark_eV": -9.6, "upper_mark_eV": -1.6}, "O 2p": {"electrons_per_atom": 4.7, "centre_eV": -4.72, "lower_mark_eV": -8.8, "upper_mark_eV": -2.0}}, "shares_within_0.3_eV_of_the_valence_band_top_percent": {"C 2p": 61, "O 2p": 34, "H 1s": 4, "the rest": 1}, "shares_within_0.3_eV_of_the_conduction_band_bottom_percent": {"C 2p": 80, "O 2p": 7, "H 1s": 3, "the rest": 10}, "shares_of_the_highest_filled_state_percent": {"C 2p": 62, "O 2p": 34, "H 1s": 3, "the rest": 1}, "shares_of_the_lowest_empty_state_percent": {"C 2p": 78, "O 2p": 10, "H 1s": 3, "the rest": 8}}, "structure": {"cell": {"a": 11.774, "b": 5.361, "c": 17.832, "beta": 95.59}, "sites": [["Cd", "4e", 0, 0.1881, 0.25], ["H", "8f", 0.04, 0.2074, 0.4875], ["H", "8f", 0.0537, 0.2239, 0.6671], ["H", "8f", 0.1308, 0.5233, 0.5724], ["H", "8f", 0.1769, 0.1098, 0.6958], ["H", "8f", 0.2328, 0.1322, 0.0886], ["H", "8f", 0.2528, 0.1829, 0.8287], ["C", "8f", 0.1312, 0.4751, 0.8322], ["C", "8f", 0.132, 0.227, 0.493], ["C", "8f", 0.1841, 0.4067, 0.5408], ["C", "8f", 0.1971, 0.0696, 0.4521], ["C", "8f", 0.2052, 0.2749, 0.8708], ["O", "8f", 0.0257, 0.4857, 0.8382], ["O", "8f", 0.095, 0.0713, 0.684], ["O", "8f", 0.1379, 0.1021, 0.9067], ["O", "8f", 0.1803, 0.3675, 0.2932]], "relaxed_in": "r²SCAN+rVV10", "starting_structure": "a measured one from the Crystallography Open Database"}, "ground_state": {"method": "r²SCAN+rVV10", "program": "our DFT code", "energy_above_hull_meV_per_atom": 174, "magnetic_order": "none"}, "run_times": {"this_property": ["Our DFT code, r²SCAN+rVV10 single point with density of states (62 atoms, 75 k-points, 576-point k-mesh for the density of states): 2.4 min on 16 vCPUs (AMD EPYC)."]}}